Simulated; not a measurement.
{"material": "amorphous Mg₀.₆Al₀.₄O₁.₂ on 3C-SiC", "family": "amorphous insulators on silicon, germanium and other cubic channels", "design": {"channel": "3C-SiC", "host": "Mg", "guest": "Al", "share": 0.4, "nitrogen": 0}, "what": "one periodic stack of amorphous Mg₀.₆Al₀.₄O₁.₂ and 3C-SiC(001), with two interfaces", "formula": "Al18Mg27C60O74Si70", "method": "A stack is periodic, with two abrupt interfaces on 3C-SiC(001), and has no native oxide, interlayer, hydrogen or fixed charge. Both of the channel's faces end in Si. The insulator has just enough extra anions to take the electrons of the faces' cut bonds. The insulator was melted and quenched between the faces by the learned potential PET-MAD, with every mass set to 25 u, under restraints that keep the channel whole, its back bonds free of anions, the anions apart and the film unpolarised. Then r²SCAN relaxed it for up to about eight steps at one k-point, with the channel's inner planes held, and lined up the two sides by the potentials at their atoms. The insulator's edges are medians over 6 cells of the glass alone, which PET-MAD quenched and r²SCAN relaxed. They are from PBE0 with 1/ε∞ of exact exchange, in one snapshot of PET-MAD's zero-point and 300 K vibrations. The channel's edges are HSE06's at r²SCAN's lattice, with the valence edge raised as spin–orbit coupling raises r²SCAN's. The code is our DFT code, but for the channel's lattice and spin–orbit shift and the glass's ε∞, which are VASP's.", "check_against_measurements": {"summary": "This method failed its check, against internal photoemission from one group on 12 channels and photoemission from seven groups on silicon. Between channels, a change in the insulator's conduction edge over the channel's valence edge was 0.68 eV off (root mean square), where 0.5 was allowed and predicting no change gives 0.70. A change of insulator was 0.69 eV off for electrons, against 0.64, and 0.87 for holes, against 0.92. Without silica, both were about twice as far off as predicting no change. Against internal photoemission, the conduction edges of insulators other than silica lay 0.5 eV too low on silicon, on average, and 0.5 eV too high on germanium. Barriers for holes were 0.7 eV too high on average, and Al₂O₃'s and HfO₂'s on silicon 0.9 to 2.3 eV too high. Nine of the alloy channels weren't compared, SiGe among them. The channel's gap, which the barrier for electrons subtracts, is unchecked, as are the density, the permittivity and the bonds.", "properties": {}}, "caveats": ["The potential feels no long-range field, and it sets where the ions near the interface end up, and so the interface's dipole. Melting eight pairs again in r²SCAN moved their mean barriers by up to 0.7 eV, and the standard errors leave that out.", "A stack has a gap if r²SCAN gives it over 0.3 eV at its one k-point. The others are averaged in, and the mean is unsound if they are the majority.", "By our own rule, a cell is partly crystallised if its cations' strongest Bragg peak is over half a perfect crystal's. Glassy ones have 0.15 to 0.4 of it, and some lie between.", "The hybrid's gaps of these glasses can miss those of real films by about 2 eV either way. Silica's is 9.9 eV against a measured 8.9 (Afanas'ev and Stesmans, 2000)."], "this_stack": {"electron_barrier_ev": 2.514, "hole_barrier_ev": 1.665, "r2scan_gap_at_one_k_point_ev": 2.246}, "mean_of_all_stacks": {"electron_barrier_ev": 2.461, "hole_barrier_ev": 1.717, "percent_with_a_gap": 100.0}, "partly_crystallised": false, "strongest_bragg_peak_of_the_cations": 0.243, "mean_atom_of_the_channel_faces": {"bonds_to_insulator_anions": 2.0, "bonds_to_insulator_cations": 0.05, "bonds_along_the_face": 0.0, "share_with_under_four_bonds": 0.0}, "largest_force_left_ev_angstrom": 0.108, "quench_ps": 14.1, "structure_from_learned_potential": {"lattice_angstrom": [[8.708, 4.354, 0.0], [-4.354, 8.708, 0.0], [0.0, 0.0, 29.823]], "sites_fractional": [["Si", 0.9753, 0.9887, 0.4419], ["Si", 0.332, 0.1089, 0.4433], ["Si", 0.1731, 0.3888, 0.44], ["Si", 0.5214, 0.5172, 0.4376], ["Si", 0.4259, 0.8114, 0.4424], ["Si", 0.7006, 0.8997, 0.4297], ["Si", 0.6121, 0.2072, 0.4333], ["Si", 0.8877, 0.295, 0.433], ["Si", 0.7984, 0.5972, 0.4293], ["Si", 0.0697, 0.6927, 0.4399], ["C", 0.2498, 0.2466, 0.4057], ["C", 0.3546, 0.9541, 0.4055], ["C", 0.4514, 0.6582, 0.4023], ["C", 0.5497, 0.3579, 0.4014], ["C", 0.6503, 0.0545, 0.3979], ["C", 0.7498, 0.749, 0.3962], ["C", 0.8489, 0.4449, 0.3971], ["C", 0.949, 0.1424, 0.4023], ["C", 0.0465, 0.8491, 0.4037], ["C", 0.146, 0.5479, 0.4047], ["Si", 0.101, 0.1954, 0.3661], ["Si", 0.2008, 0.9008, 0.3675], ["Si", 0.2994, 0.6012, 0.3669], ["Si", 0.3981, 0.3023, 0.3659], ["Si", 0.4984, 0.0012, 0.3641], ["Si", 0.5973, 0.7008, 0.3628], ["Si", 0.6976, 0.4, 0.3626], ["Si", 0.8017, 0.0994, 0.3632], ["Si", 0.9022, 0.8008, 0.3632], ["Si", 0.0011, 0.4989, 0.3637], ["C", 0.15, 0.05, 0.3285], ["C", 0.45, 0.15, 0.3285], ["C", 0.35, 0.45, 0.3285], ["C", 0.65, 0.55, 0.3285], ["C", 0.55, 0.85, 0.3285], ["C", 0.85, 0.95, 0.3285], ["C", 0.75, 0.25, 0.3285], ["C", 0.05, 0.35, 0.3285], ["C", 0.95, 0.65, 0.3285], ["C", 0.25, 0.75, 0.3285], ["Si", 0.0, 0.0, 0.292], ["Si", 0.3, 0.1, 0.292], ["Si", 0.2, 0.4, 0.292], ["Si", 0.5, 0.5, 0.292], ["Si", 0.4, 0.8, 0.292], ["Si", 0.7, 0.9, 0.292], ["Si", 0.6, 0.2, 0.292], ["Si", 0.9, 0.3, 0.292], ["Si", 0.8, 0.6, 0.292], ["Si", 0.1, 0.7, 0.292], ["C", 0.25, 0.25, 0.2555], ["C", 0.35, 0.95, 0.2555], ["C", 0.45, 0.65, 0.2555], ["C", 0.55, 0.35, 0.2555], ["C", 0.65, 0.05, 0.2555], ["C", 0.75, 0.75, 0.2555], ["C", 0.85, 0.45, 0.2555], ["C", 0.95, 0.15, 0.2555], ["C", 0.05, 0.85, 0.2555], ["C", 0.15, 0.55, 0.2555], ["Si", 0.1, 0.2, 0.219], ["Si", 0.2, 0.9, 0.219], ["Si", 0.3, 0.6, 0.219], ["Si", 0.4, 0.3, 0.219], ["Si", 0.5, 1.0, 0.219], ["Si", 0.6, 0.7, 0.219], ["Si", 0.7, 0.4, 0.219], ["Si", 0.8, 0.1, 0.219], ["Si", 0.9, 0.8, 0.219], ["Si", 1.0, 0.5, 0.219], ["C", 0.15, 0.05, 0.1825], ["C", 0.45, 0.15, 0.1825], ["C", 0.35, 0.45, 0.1825], ["C", 0.65, 0.55, 0.1825], ["C", 0.55, 0.85, 0.1825], ["C", 0.85, 0.95, 0.1825], ["C", 0.75, 0.25, 0.1825], ["C", 0.05, 0.35, 0.1825], ["C", 0.95, 0.65, 0.1825], ["C", 0.25, 0.75, 0.1825], ["Si", 0.0, 0.0, 0.146], ["Si", 0.3, 0.1, 0.146], ["Si", 0.2, 0.4, 0.146], ["Si", 0.5, 0.5, 0.146], ["Si", 0.4, 0.8, 0.146], ["Si", 0.7, 0.9, 0.146], ["Si", 0.6, 0.2, 0.146], ["Si", 0.9, 0.3, 0.146], ["Si", 0.8, 0.6, 0.146], ["Si", 0.1, 0.7, 0.146], ["C", 0.25, 0.25, 0.1095], ["C", 0.35, 0.95, 0.1095], ["C", 0.45, 0.65, 0.1095], ["C", 0.55, 0.35, 0.1095], ["C", 0.65, 0.05, 0.1095], ["C", 0.75, 0.75, 0.1095], ["C", 0.85, 0.45, 0.1095], ["C", 0.95, 0.15, 0.1095], ["C", 0.05, 0.85, 0.1095], ["C", 0.15, 0.55, 0.1095], ["Si", 0.0974, 0.1967, 0.0709], ["Si", 0.2027, 0.9023, 0.0722], ["Si", 0.3001, 0.6, 0.0756], ["Si", 0.3973, 0.3001, 0.0745], ["Si", 0.4984, 0.002, 0.07], ["Si", 0.5989, 0.7062, 0.0732], ["Si", 0.6994, 0.399, 0.0749], ["Si", 0.8006, 0.0983, 0.0705], ["Si", 0.9003, 0.804, 0.0731], ["Si", 0.9983, 0.4975, 0.0744], ["C", 0.1539, 0.0481, 0.0311], ["C", 0.4416, 0.158, 0.0352], ["C", 0.3467, 0.4508, 0.0393], ["C", 0.6482, 0.5511, 0.0407], ["C", 0.5516, 0.854, 0.0297], ["C", 0.8558, 0.9494, 0.0317], ["C", 0.7447, 0.2526, 0.0356], ["C", 0.04, 0.3498, 0.0341], ["C", 0.9503, 0.648, 0.0397], ["C", 0.253, 0.7457, 0.039], ["Si", 0.0145, 0.9761, 0.9924], ["Si", 0.2933, 0.1284, 0.994], ["Si", 0.1941, 0.411, 0.0039], ["Si", 0.5008, 0.499, 0.0064], ["Si", 0.4, 0.7744, 0.9993], ["Si", 0.7208, 0.8856, 0.9902], ["Si", 0.5865, 0.2219, 0.0007], ["Si", 0.8796, 0.3188, 0.9965], ["Si", 0.7973, 0.6026, 0.0067], ["Si", 0.1013, 0.6939, 0.0058], ["O", 0.0199, 0.338, 0.4636], ["O", 0.2787, 0.0732, 0.4938], ["Mg", 0.0021, 0.2129, 0.8069], ["Al", 0.6583, 0.2001, 0.8216], ["O", 0.2817, 0.1339, 0.7796], ["Mg", 0.9471, 0.6833, 0.7679], ["O", 0.7955, 0.8176, 0.746], ["O", 0.8504, 0.2491, 0.9485], ["Al", 0.3275, 0.9143, 0.9048], ["O", 0.9164, 0.502, 0.6391], ["O", 0.5537, 0.3728, 0.9751], ["O", 0.5846, 0.1264, 0.9588], ["Al", 0.7473, 0.5826, 0.8489], ["O", 0.0182, 0.058, 0.946], ["Al", 0.7165, 0.3957, 0.7679], ["O", 0.4465, 0.5376, 0.4836], ["Al", 0.8906, 0.1206, 0.9064], ["O", 0.2115, 0.4485, 0.8892], ["Mg", 0.393, 0.0276, 0.8245], ["O", 0.0349, 0.0661, 0.6246], ["Mg", 0.4294, 0.4272, 0.8461], ["O", 0.7404, 0.2827, 0.6336], ["O", 0.4105, 0.2331, 0.8699], ["O", 0.9719, 0.2863, 0.5736], ["O", 0.9243, 0.6386, 0.4603], ["O", 0.379, 0.8797, 0.652], ["O", 0.7053, 0.7549, 0.8404], ["Mg", 0.3982, 0.1713, 0.5392], ["O", 0.8842, 0.7883, 0.5894], ["O", 0.3255, 0.0737, 0.9439], ["O", 0.7696, 0.5547, 0.7887], ["O", 0.6877, 0.2026, 0.8803], ["Mg", 0.2784, 0.6017, 0.5108], ["O", 0.2509, 0.2754, 0.5772], ["Mg", 0.6642, 0.2282, 0.5763], ["Al", 0.0497, 0.421, 0.8638], ["Al", 0.1977, 0.4834, 0.7683], ["O", 0.8871, 0.4978, 0.8754], ["O", 0.5996, 0.773, 0.5749], ["O", 0.4102, 0.4407, 0.6462], ["Al", 0.3797, 0.4116, 0.5891], ["O", 0.513, 0.342, 0.5552], ["Mg", 0.8301, 0.0983, 0.6366], ["O", 0.1548, 0.5566, 0.9757], ["O", 0.3172, 0.5658, 0.8045], ["O", 0.0164, 0.0224, 0.7874], ["Mg", 0.8114, 0.9739, 0.7903], ["Mg", 0.0898, 0.5444, 0.6695], ["O", 0.086, 0.5775, 0.7333], ["Al", 0.7416, 0.6807, 0.5972], ["Mg", 0.6804, 0.7968, 0.6901], ["Mg", 0.6405, 0.7301, 0.7789], ["O", 0.0853, 0.395, 0.8048], ["O", 0.8249, 0.9449, 0.4611], ["Al", 0.7531, 0.4459, 0.659], ["Al", 0.9169, 0.458, 0.5813], ["O", 0.6745, 0.5477, 0.4608], ["O", 0.3273, 0.4105, 0.7312], ["Al", 0.312, 0.3256, 0.6792], ["Mg", 0.4824, 0.0461, 0.6494], ["O", 0.4821, 0.1667, 0.4648], ["Al", 0.0998, 0.2318, 0.6129], ["Mg", 0.1671, 0.9063, 0.6471], ["O", 0.3211, 0.8231, 0.9558], ["Mg", 0.7384, 0.3882, 0.9116], ["Mg", 0.365, 0.7332, 0.6087], ["Mg", 0.3484, 0.825, 0.7173], ["O", 0.7473, 0.724, 0.9747], ["O", 0.3745, 0.5783, 0.5674], ["O", 0.8632, 0.9982, 0.8613], ["Mg", 0.0445, 0.9217, 0.8475], ["O", 0.8384, 0.473, 0.9755], ["O", 0.2385, 0.2817, 0.973], ["O", 0.162, 0.8811, 0.5645], ["O", 0.6084, 0.4938, 0.8732], ["Mg", 0.9618, 0.9675, 0.5633], ["O", 0.7542, 0.5245, 0.5651], ["Al", 0.2492, 0.7265, 0.8211], ["O", 0.3073, 0.8646, 0.7855], ["O", 0.0587, 0.531, 0.5537], ["Mg", 0.5701, 0.5385, 0.5351], ["O", 0.1739, 0.6959, 0.6361], ["O", 0.1444, 0.3349, 0.6589], ["O", 0.0502, 0.8181, 0.9743], ["O", 0.7526, 0.9528, 0.9424], ["O", 0.5777, 0.8525, 0.4612], ["O", 0.0675, 0.7404, 0.8184], ["O", 0.6057, 0.0425, 0.7999], ["O", 0.0159, 0.2373, 0.8746], ["Mg", 0.4265, 0.2335, 0.7527], ["O", 0.7499, 0.2517, 0.4621], ["Al", 0.2007, 0.9012, 0.5077], ["Mg", 0.2179, 0.2002, 0.8966], ["O", 0.3555, 0.8091, 0.4912], ["O", 0.8075, 0.2512, 0.7897], ["O", 0.1713, 0.9248, 0.7107], ["O", 0.4491, 0.6242, 0.9745], ["O", 0.6764, 0.424, 0.712], ["Mg", 0.1064, 0.3501, 0.5296], ["Al", 0.5226, 0.1397, 0.9046], ["Al", 0.1797, 0.9937, 0.7633], ["O", 0.52, 0.7171, 0.7254], ["O", 0.2175, 0.0061, 0.8676], ["O", 0.4952, 0.9687, 0.8843], ["O", 0.5129, 0.071, 0.5823], ["O", 0.6765, 0.9592, 0.6483], ["O", 0.3067, 0.7501, 0.876], ["Al", 0.6451, 0.9442, 0.5869], ["O", 0.1352, 0.7295, 0.4873], ["O", 0.0457, 0.9949, 0.4907], ["Mg", 0.2799, 0.6119, 0.9206], ["O", 0.4092, 0.1805, 0.6885], ["Mg", 0.5048, 0.5341, 0.6986], ["Mg", 0.6904, 0.9019, 0.8819], ["Mg", 0.0666, 0.7073, 0.5817], ["O", 0.7804, 0.0558, 0.5704], ["O", 0.5579, 0.3325, 0.7931], ["O", 0.2432, 0.4064, 0.4877], ["O", 0.6771, 0.6193, 0.6504]]}, "structure_after_r2scan": {"lattice_angstrom": [[8.708, 4.354, 0.0], [-4.354, 8.708, 0.0], [0.0, 0.0, 29.823]], "sites_fractional": [["Si", 0.9791, 0.9876, 0.4419], ["Si", 0.3328, 0.1086, 0.4443], ["Si", 0.176, 0.3875, 0.4401], ["Si", 0.5222, 0.5161, 0.4384], ["Si", 0.4286, 0.8106, 0.4433], ["Si", 0.7036, 0.9, 0.4303], ["Si", 0.6139, 0.207, 0.4336], ["Si", 0.8901, 0.2952, 0.4337], ["Si", 0.8008, 0.5977, 0.4302], ["Si", 0.0731, 0.6916, 0.44], ["C", 0.2509, 0.2455, 0.4055], ["C", 0.3557, 0.9536, 0.406], ["C", 0.4525, 0.6571, 0.4028], ["C", 0.5511, 0.3574, 0.4016], ["C", 0.6517, 0.0542, 0.3982], ["C", 0.7511, 0.7488, 0.3966], ["C", 0.85, 0.4452, 0.3976], ["C", 0.9503, 0.1427, 0.4025], ["C", 0.048, 0.8479, 0.4035], ["C", 0.1472, 0.5466, 0.4045], ["Si", 0.1017, 0.1956, 0.3664], ["Si", 0.2019, 0.9006, 0.3679], ["Si", 0.3003, 0.6009, 0.3673], ["Si", 0.3992, 0.3019, 0.3662], ["Si", 0.4993, 0.0013, 0.3647], ["Si", 0.5981, 0.7011, 0.3634], ["Si", 0.6988, 0.4006, 0.3631], ["Si", 0.8026, 0.0994, 0.3636], ["Si", 0.9028, 0.8006, 0.3636], ["Si", 0.0016, 0.4989, 0.3641], ["C", 0.15, 0.05, 0.3285], ["C", 0.45, 0.15, 0.3285], ["C", 0.35, 0.45, 0.3285], ["C", 0.65, 0.55, 0.3285], ["C", 0.55, 0.85, 0.3285], ["C", 0.85, 0.95, 0.3285], ["C", 0.75, 0.25, 0.3285], ["C", 0.05, 0.35, 0.3285], ["C", 0.95, 0.65, 0.3285], ["C", 0.25, 0.75, 0.3285], ["Si", 0.0, 0.0, 0.292], ["Si", 0.3, 0.1, 0.292], ["Si", 0.2, 0.4, 0.292], ["Si", 0.5, 0.5, 0.292], ["Si", 0.4, 0.8, 0.292], ["Si", 0.7, 0.9, 0.292], ["Si", 0.6, 0.2, 0.292], ["Si", 0.9, 0.3, 0.292], ["Si", 0.8, 0.6, 0.292], ["Si", 0.1, 0.7, 0.292], ["C", 0.25, 0.25, 0.2555], ["C", 0.35, 0.95, 0.2555], ["C", 0.45, 0.65, 0.2555], ["C", 0.55, 0.35, 0.2555], ["C", 0.65, 0.05, 0.2555], ["C", 0.75, 0.75, 0.2555], ["C", 0.85, 0.45, 0.2555], ["C", 0.95, 0.15, 0.2555], ["C", 0.05, 0.85, 0.2555], ["C", 0.15, 0.55, 0.2555], ["Si", 0.1, 0.2, 0.219], ["Si", 0.2, 0.9, 0.219], ["Si", 0.3, 0.6, 0.219], ["Si", 0.4, 0.3, 0.219], ["Si", 0.5, 1.0, 0.219], ["Si", 0.6, 0.7, 0.219], ["Si", 0.7, 0.4, 0.219], ["Si", 0.8, 0.1, 0.219], ["Si", 0.9, 0.8, 0.219], ["Si", 1.0, 0.5, 0.219], ["C", 0.15, 0.05, 0.1825], ["C", 0.45, 0.15, 0.1825], ["C", 0.35, 0.45, 0.1825], ["C", 0.65, 0.55, 0.1825], ["C", 0.55, 0.85, 0.1825], ["C", 0.85, 0.95, 0.1825], ["C", 0.75, 0.25, 0.1825], ["C", 0.05, 0.35, 0.1825], ["C", 0.95, 0.65, 0.1825], ["C", 0.25, 0.75, 0.1825], ["Si", 0.0, 0.0, 0.146], ["Si", 0.3, 0.1, 0.146], ["Si", 0.2, 0.4, 0.146], ["Si", 0.5, 0.5, 0.146], ["Si", 0.4, 0.8, 0.146], ["Si", 0.7, 0.9, 0.146], ["Si", 0.6, 0.2, 0.146], ["Si", 0.9, 0.3, 0.146], ["Si", 0.8, 0.6, 0.146], ["Si", 0.1, 0.7, 0.146], ["C", 0.25, 0.25, 0.1095], ["C", 0.35, 0.95, 0.1095], ["C", 0.45, 0.65, 0.1095], ["C", 0.55, 0.35, 0.1095], ["C", 0.65, 0.05, 0.1095], ["C", 0.75, 0.75, 0.1095], ["C", 0.85, 0.45, 0.1095], ["C", 0.95, 0.15, 0.1095], ["C", 0.05, 0.85, 0.1095], ["C", 0.15, 0.55, 0.1095], ["Si", 0.0986, 0.1959, 0.0708], ["Si", 0.203, 0.9014, 0.0721], ["Si", 0.3002, 0.5997, 0.0755], ["Si", 0.3976, 0.2993, 0.0744], ["Si", 0.4989, 0.0017, 0.07], ["Si", 0.5992, 0.7059, 0.0729], ["Si", 0.6998, 0.3988, 0.0748], ["Si", 0.801, 0.0981, 0.0705], ["Si", 0.9006, 0.8035, 0.0728], ["Si", 0.9983, 0.4972, 0.0744], ["C", 0.1557, 0.0473, 0.0318], ["C", 0.4435, 0.157, 0.0357], ["C", 0.3469, 0.4507, 0.0398], ["C", 0.6483, 0.5506, 0.0412], ["C", 0.5518, 0.8537, 0.0302], ["C", 0.8567, 0.9497, 0.0321], ["C", 0.7468, 0.2527, 0.0361], ["C", 0.0415, 0.3497, 0.0349], ["C", 0.9501, 0.6468, 0.04], ["C", 0.253, 0.7448, 0.0394], ["Si", 0.0167, 0.9752, 0.9929], ["Si", 0.2964, 0.1261, 0.9943], ["Si", 0.1954, 0.4091, 0.0043], ["Si", 0.5009, 0.4987, 0.0069], ["Si", 0.4002, 0.7751, 0.9999], ["Si", 0.7229, 0.8857, 0.9901], ["Si", 0.5888, 0.2215, 0.0016], ["Si", 0.8835, 0.3175, 0.9973], ["Si", 0.7969, 0.6012, 0.007], ["Si", 0.1016, 0.6919, 0.0061], ["O", 0.0229, 0.3375, 0.4642], ["O", 0.2834, 0.0728, 0.4953], ["Mg", 0.0263, 0.2053, 0.807], ["Al", 0.6845, 0.1908, 0.8218], ["O", 0.306, 0.125, 0.7805], ["Mg", 0.9714, 0.6756, 0.7686], ["O", 0.8186, 0.8068, 0.7464], ["O", 0.8661, 0.2478, 0.9489], ["Al", 0.3427, 0.9133, 0.9053], ["O", 0.9392, 0.4946, 0.6394], ["O", 0.5516, 0.3708, 0.9766], ["O", 0.5975, 0.1263, 0.9599], ["Al", 0.7698, 0.5798, 0.8494], ["O", 0.0269, 0.0555, 0.9467], ["Al", 0.7402, 0.3882, 0.7687], ["O", 0.4503, 0.5346, 0.485], ["Al", 0.9058, 0.1193, 0.906], ["O", 0.2241, 0.4427, 0.8922], ["Mg", 0.4164, 0.0157, 0.8241], ["O", 0.0547, 0.0597, 0.6263], ["Mg", 0.4558, 0.423, 0.8467], ["O", 0.7597, 0.2753, 0.6348], ["O", 0.43, 0.2352, 0.8728], ["O", 0.9914, 0.2797, 0.5751], ["O", 0.9272, 0.6396, 0.4608], ["O", 0.4012, 0.8705, 0.6534], ["O", 0.727, 0.7513, 0.8402], ["Mg", 0.4157, 0.1629, 0.5397], ["O", 0.9008, 0.7795, 0.5913], ["O", 0.3374, 0.0725, 0.945], ["O", 0.792, 0.5471, 0.7898], ["O", 0.7091, 0.1964, 0.881], ["Mg", 0.2801, 0.5918, 0.5136], ["O", 0.27, 0.268, 0.5783], ["Mg", 0.6814, 0.2214, 0.5777], ["Al", 0.068, 0.4161, 0.8639], ["Al", 0.2221, 0.4764, 0.7692], ["O", 0.9085, 0.4957, 0.8764], ["O", 0.6144, 0.7671, 0.5779], ["O", 0.4312, 0.4328, 0.6468], ["Al", 0.3989, 0.4042, 0.5898], ["O", 0.5311, 0.3348, 0.5554], ["Mg", 0.8495, 0.0924, 0.6381], ["O", 0.1559, 0.5549, 0.9765], ["O", 0.3395, 0.5582, 0.8063], ["O", 0.039, 0.0143, 0.788], ["Mg", 0.8342, 0.9606, 0.7909], ["Mg", 0.1133, 0.5372, 0.6705], ["O", 0.1119, 0.5717, 0.7344], ["Al", 0.758, 0.6723, 0.5975], ["Mg", 0.7028, 0.7879, 0.6906], ["Mg", 0.6629, 0.7197, 0.7789], ["O", 0.1096, 0.3874, 0.8057], ["O", 0.8286, 0.9456, 0.4613], ["Al", 0.7764, 0.438, 0.6596], ["Al", 0.9382, 0.4527, 0.5814], ["O", 0.6765, 0.5475, 0.4614], ["O", 0.3507, 0.4034, 0.7324], ["Al", 0.3343, 0.3184, 0.6804], ["Mg", 0.5025, 0.0383, 0.6514], ["O", 0.4842, 0.1664, 0.4652], ["Al", 0.1198, 0.2252, 0.6144], ["Mg", 0.1887, 0.8987, 0.6483], ["O", 0.3231, 0.8252, 0.9564], ["Mg", 0.7609, 0.3851, 0.9107], ["Mg", 0.3921, 0.7244, 0.6101], ["Mg", 0.3673, 0.8116, 0.7178], ["O", 0.7472, 0.7235, 0.9756], ["O", 0.392, 0.5708, 0.5682], ["O", 0.8828, 0.9932, 0.8618], ["Mg", 0.0645, 0.9159, 0.8484], ["O", 0.8385, 0.4707, 0.9764], ["O", 0.2406, 0.2787, 0.9742], ["O", 0.1714, 0.8758, 0.5647], ["O", 0.6314, 0.4914, 0.8739], ["Mg", 0.9764, 0.96, 0.5652], ["O", 0.7736, 0.5172, 0.5652], ["Al", 0.2705, 0.7186, 0.8222], ["O", 0.3295, 0.8551, 0.7865], ["O", 0.0821, 0.5243, 0.5539], ["Mg", 0.5856, 0.5293, 0.5342], ["O", 0.1966, 0.6892, 0.6371], ["O", 0.1659, 0.3266, 0.6607], ["O", 0.0509, 0.8167, 0.9754], ["O", 0.7598, 0.9496, 0.9423], ["O", 0.5807, 0.8527, 0.4616], ["O", 0.0889, 0.7333, 0.82], ["O", 0.6304, 0.0321, 0.8019], ["O", 0.0319, 0.2333, 0.8749], ["Mg", 0.4489, 0.2277, 0.7538], ["O", 0.7516, 0.2519, 0.4624], ["Al", 0.2075, 0.8978, 0.5079], ["Mg", 0.2365, 0.2015, 0.8966], ["O", 0.3622, 0.8092, 0.4924], ["O", 0.8322, 0.2441, 0.7901], ["O", 0.1928, 0.9156, 0.7118], ["O", 0.4504, 0.6248, 0.9753], ["O", 0.7021, 0.4166, 0.7129], ["Mg", 0.1237, 0.3363, 0.5301], ["Al", 0.5418, 0.137, 0.9051], ["Al", 0.2027, 0.9859, 0.764], ["O", 0.5416, 0.7078, 0.726], ["O", 0.2357, 0.0046, 0.8678], ["O", 0.5115, 0.966, 0.8856], ["O", 0.5301, 0.0646, 0.5841], ["O", 0.6965, 0.9528, 0.6501], ["O", 0.3258, 0.7466, 0.8772], ["Al", 0.6626, 0.9382, 0.5888], ["O", 0.1439, 0.7253, 0.4866], ["O", 0.0532, 0.9903, 0.4901], ["Mg", 0.2883, 0.6095, 0.9215], ["O", 0.4322, 0.1742, 0.6901], ["Mg", 0.5305, 0.5263, 0.6982], ["Mg", 0.7071, 0.899, 0.881], ["Mg", 0.0839, 0.7004, 0.5841], ["O", 0.7975, 0.0491, 0.5721], ["O", 0.5829, 0.3235, 0.7944], ["O", 0.2518, 0.399, 0.487], ["O", 0.6972, 0.6091, 0.6511]]}, "definitions": "The barrier for holes is the channel's valence edge less the insulator's, and that for electrons is the insulator's conduction edge less the channel's. By our own rule, the glass's valence edge passes over one filled level for every 20 anions, which in oxides usually puts it 0.2 to 0.7 eV under the highest, and with nitrogen can put it further. Its conduction edge passes over up to as many empty levels that are spread over fewer than ten atoms.", "run_times": ["r²SCAN and HSE06 on the channel's crystal in our DFT code (8 atoms): 9 s on 16 vCPUs (AMD EPYC).", "melt, quench and vibrations of the glass with PET-MAD, 6 runs (132 atoms): 1,480 to 3,333 s each on 4 vCPUs (AMD EPYC, Intel Xeon).", "r²SCAN relaxation of the glass in our DFT code, 6 runs (132 atoms): 103 to 296 s each on 16 vCPUs (AMD EPYC).", "levels of the glass in our DFT code, once with HSE06 and twice with dielectric-dependent PBE0, 6 runs (132 atoms): 271 to 443 s each on 16 vCPUs (AMD EPYC).", "melt and quench of the insulator on the channel with PET-MAD, 10 runs (249 atoms): 792 to 1,650 s each on 16 vCPUs (AMD EPYC, Intel Xeon).", "r²SCAN relaxation of the stack in our DFT code, 10 runs (249 atoms): 67 to 174 s each on 16 vCPUs (AMD EPYC, Intel Xeon)."]}